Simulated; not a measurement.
{"formula": "Al2SbAs", "space_group": "P-4m2", "property": "a dopant's or impurity's charge states, levels and formation energy", "of": {"defect": "interstitial Cu"}, "series": ["Guests between the atoms in Al2SbAs (P-4m2)", "Cu between the atoms in different crystals"], "results": {"r²SCAN+rVV10": {"method": {"name": "r²SCAN+rVV10 supercell at one k-point, searched from several starting structures in PBEsol, corrected for its size, and set against HSE06's band edges, with the energies of the states that are stable or nearly so from a larger supercell of 96 atoms at four k-points", "program": "VASP 6.6.1 for the supercells and the alignment of the band edges, and our DFT code for the host's permittivities, gap in HSE06 and competing phases, with our own scripts for the search, the relaxations and the size correction", "known_error": "As it's run here, against 10 measured levels of interstitials (all in Si or Ge), this method was 0.08 eV off on average, or 7% of the gap (18% at worst), where guessing mid-gap is 27% off. Any that it didn't find in the gap (2) count as at its edge. That passed our mark. The tests of the method as it's run here weren't blind: the calculation, and our rules for which values count, were refined after results on those cases had been seen, though nothing was fitted to them. Formation energies were checked only for 8 interstitial 3d metals in Si, and were 0.43 eV (16%) from measured ones on average, and mostly too low.", "formation_energies": "They are VASP's, all shifted by under 0.01 eV, which is our DFT code's difference from it on single points at a charge of +1, each with its own elements. That is because VASP's PAW files here are lighter."}, "values": {"host_band_gap_in_HSE06_eV": 1.33, "stable_charges": [1, 0], "transition_levels": [{"charges": "+1/0", "rests_on": "a hydrogen-like model with r²SCAN's band mass", "above_valence_band_eV": 1.31, "below_conduction_band_eV": 0.02, "kind": "shallow donor"}], "formation_energy_with_fermi_level_at_valence_band_top_eV": {"+1": 0.62, "0": 1.93, "-1": 3.37}, "formation_energy_with_fermi_level_in_mid_gap_eV": 1.29, "growth_for_these_energies": {"favours_the_defect": "most", "chemical_potentials_from_elements_at_0_K_eV": {"Cu": -0.11}, "in_equilibrium_with": ["the phases into which the crystal would decompose, in its place", "elemental Sb", "solid Cu₉Al₄ from the Materials Project", "solid AlSb from the Materials Project"]}}, "bader_charges": {"method": "Bader's partition of r²SCAN+rVV10's density in our DFT code, on VASP's structures and spins, in units of e. They are usually much smaller than formal charges.", "by_the_cell's_charge": {"+1": {"guest": -0.09, "nearest_neighbours": [{"element": "Al", "count": 3, "mean_charge": 1.98, "in_the_perfect_crystal": 1.99}, {"element": "Sb", "count": 2, "mean_charge": -1.69, "in_the_perfect_crystal": -1.91}, {"element": "As", "count": 1, "mean_charge": -1.88, "in_the_perfect_crystal": -2.06}]}}}, "second_code": {"method": "Our DFT code repeated the stable states in r²SCAN+rVV10 as single points on VASP's structures and spins, with its own PAW files and its own energies of the elements. It then searched each for a lower electronic state, with the spin free and the atoms held. The structures, the band edges, any change in a larger supercell and any hydrogen-like estimate are taken from the first calculation, so those aren't checked.", "formation_energy_from_the_elements_in_mid_gap": {"VASP_eV": 1.17, "dft_eV": 1.17, "difference_as_percent": 0.2}, "search_by_charge": {"+1": "It found no state more than 0.05 eV lower."}}}, "HSE06": {"method": {"name": "HSE06 supercell at one k-point, with the atoms relaxed from where r²SCAN+rVV10 left them after a search in PBEsol, and corrected for its size, with r²SCAN+rVV10's changes of energy in a larger supercell of 96 atoms at four k-points", "program": "Our DFT code, after the semilocal runs in VASP 6.6.1, with our own scripts for the search, the relaxations and the size correction", "known_error": "As it's run here, against 9 measured levels of interstitials (all in Si or Ge), this method was 0.13 eV off on average, or 12% of the gap (28% at worst), where guessing mid-gap is 26% off. Any that it didn't find in the gap (2) count as at its edge. That missed our pass mark, since it lacked over a fifth of the levels. It gave no value for 1 more. The tests of the method as it's run here weren't blind: the calculation, and our rules for which values count, were refined after results on those cases had been seen, though nothing was fitted to them."}, "values": {"host_band_gap_eV": 1.34, "stable_charges": [1, 0], "transition_levels": [{"charges": "+1/0", "rests_on": "a hydrogen-like model with r²SCAN's band mass", "above_valence_band_eV": 1.32, "below_conduction_band_eV": 0.02, "kind": "shallow donor"}]}}, "DD-RSH-CAM": {"method": {"name": "DD-RSH-CAM supercell at one k-point, with the atoms relaxed from where r²SCAN+rVV10 left them after a search in PBEsol, and also from where the other hybrid did, and corrected for its size, with r²SCAN+rVV10's changes of energy in a larger supercell of 96 atoms at four k-points", "program": "Our DFT code, after the semilocal runs in VASP 6.6.1, with our own scripts for the search, the relaxations and the size correction", "known_error": "As it's run here, against 9 measured levels of interstitials (all in Si or Ge), this method was 0.23 eV off on average, or 20% of the gap (54% at worst), and mostly too high, where guessing mid-gap is 26% off. Any that it didn't find in the gap (2) count as at its edge. That missed our pass mark, since it lacked over a fifth of the levels. It gave no value for 1 more. The tests of the method as it's run here weren't blind: the calculation, and our rules for which values count, were refined after results on those cases had been seen, though nothing was fitted to them."}, "values": {"host_band_gap_eV": 1.42, "stable_charges": [1, 0], "transition_levels": [{"charges": "+1/0", "above_valence_band_eV": 1.34, "below_conduction_band_eV": 0.09, "doubt": "One of its states may have a widely spread carrier, so it is less sure"}]}}}, "agreement": "The functionals r²SCAN+rVV10, HSE06 and DD-RSH-CAM agree that this defect can turn positive (a donor level), and that it is stable at a charge of +1 and 0. A level counts here however deep it is, and needn't dope the crystal. The one level that can be compared is (+1/0): r²SCAN+rVV10, HSE06 and DD-RSH-CAM put it 98%, 99% and 94% of the way up their gaps, and differ by 5% of the gap. In r²SCAN+rVV10 and HSE06 it is taken as shallow, with a hydrogen-like model's depth. These results aren't independent: the hybrids start from r²SCAN+rVV10's structures and spins, or from each other's, and try no other charge, and r²SCAN+rVV10 takes HSE06's band edges.", "formation_energy_from_the_elements_in_mid_gap": {"about": "The guest comes from its element at 0 K, and any atom that it replaces returns to its own, so no compound limits their chemical potentials. The Fermi level is in the middle of HSE06's gap, and each method has its own lowest charge there. The elements have r²SCAN's structures and magnetic orders in each method, but for weak moments and moves worth under 0.05 eV, and any change that r²SCAN found in a larger supercell is added in each. Unless it's noted otherwise, the r²SCAN and rev-vdW-DF2 values are VASP's, shifted by our DFT code's difference from it on single points in r²SCAN. The HSE06 value comes from the same code and supercells as its levels, with no dispersion forces. The rev-vdW-DF2 value comes from single points in VASP on r²SCAN's structures and spins, at each charge within 0.5 eV of the lowest in r²SCAN. HSE06's and rev-vdW-DF2's formation energies haven't been checked against measurements.", "r²SCAN+rVV10": {"program": "VASP, shifted towards our DFT code", "charge": 1, "energy_eV": 1.17}, "HSE06": {"program": "our DFT code", "charge": 1, "energy_eV": 1.0, "by_charge_with_fermi_level_at_valence_band_top_eV": {"+1": 0.33}}, "rev-vdW-DF2": {"program": "VASP, shifted towards our DFT code", "charge": 1, "energy_eV": 1.16}, "agreement": {"on_the_sign": "they agree", "spread_eV": 0.17, "spread_as_percent_of_the_mean_size": 15}}, "explaining_quantities": {"about": "These are for the first supercell, and the charges that came out stable, except those whose energy is only an estimate. Each functional relaxes from the last one's structure, and stops once it's predicted to gain under 8 meV more (16 in r²SCAN, after its first step), so distances may be a few hundredths of an Å off its own minimum, or still the last one's. One k-point can split bonds that should be equal, by as much as 6% for a soft centre in a narrow gap, and so a splitting of that size doesn't show a real distortion. A guest's move off its site may be false too. Orbitals are Kohn–Sham ones at the supercell's one k-point, which misses the band edges, and count from that functional's own valence-band top with no correction for the cell's charge, so they aren't transition levels. The nearest atoms needn't all be bonded.", "host_band_edges_on_r²SCAN+rVV10's_structure_with_the_mean_potentials_aligned": {"r²SCAN+rVV10": {"valence_band_top_eV": 0.0, "conduction_band_bottom_eV": 1.02}, "HSE06": {"valence_band_top_eV": -0.25, "conduction_band_bottom_eV": 1.08}}, "host_static_permittivity_in_r²SCAN_principal_values": [11.1, 11.1, 11.2], "r²SCAN+rVV10": {"moments_and_shares": "within VASP's atomic spheres", "by_charge": {"+1": {"no_atom_moved_in_this_functional": true, "nearest_atoms_Å": {"As": [2.47], "Al": [2.56, 2.57, 2.59], "Sb": [2.58, 2.59]}, "largest_move_of_a_host_atom_Å": 0.12, "the_cell's_moment_μB": 0, "highest_filled_orbital": {"eV": -0.35, "percent_on_the_guest": 2}, "lowest_empty_orbital": {"eV": 1.3, "percent_on_the_guest": 17}}}}, "HSE06": {"moments_and_shares": "Hirshfeld's and Voronoi's, in our DFT code", "by_charge": {"+1": {"nearest_atoms_Å": {"As": [2.47], "Al": [2.56, 2.57, 2.6], "Sb": [2.59, 2.59]}, "largest_move_of_a_host_atom_Å": 0.13, "the_cell's_moment_μB": 0, "highest_filled_orbital": {"eV": -0.39, "percent_on_the_guest": 1}, "lowest_empty_orbital": {"eV": 1.67, "percent_on_the_guest": 6}}}}, "DD-RSH-CAM": {"moments_and_shares": "Hirshfeld's and Voronoi's, in our DFT code", "by_charge": {"+1": {"nearest_atoms_Å": {"As": [2.48], "Al": [2.57, 2.58, 2.61], "Sb": [2.6, 2.61]}, "largest_move_of_a_host_atom_Å": 0.14, "the_cell's_moment_μB": 0, "highest_filled_orbital": {"eV": -0.39, "percent_on_the_guest": 1}, "lowest_empty_orbital": {"eV": 1.75, "percent_on_the_guest": 5}}, "0": {"nearest_atoms_Å": {"Al": [2.58, 2.59, 2.65, 3.11], "As": [2.61], "Sb": [2.75, 2.76]}, "largest_move_of_a_host_atom_Å": 0.14, "the_cell's_moment_μB": 1, "moment_on_the_guest_μB": 0.09, "highest_filled_orbital": {"eV": 1.27, "percent_on_the_guest": 10}, "lowest_empty_orbital": {"eV": 1.74, "percent_on_the_guest": 8}}}}}, "structure": {"host": {"relaxed_in": "r²SCAN+rVV10", "relaxed_by": "our DFT code", "cell": {"a": 4.179, "c": 5.918}, "sites": [["Al", "2g", 0, 0.5, 0.2691], ["Sb", "1a", 0, 0, 0], ["As", "1c", 0.5, 0.5, 0.5]], "starting_structure": "an ordered model of a disordered alloy, made by putting other elements into a structure from the Materials Project or the Crystallography Open Database and relaxing it with the learned potential PET-OMat"}, "defect_in_r²SCAN+rVV10": {"supercell_vectors_Å": [[-4.179, -8.358, -5.918], [4.179, -8.358, 5.918], [-8.358, 4.179, 5.918]], "the_16_nearest_atoms_from_the_guest_by_charge_Å": {"+1": [["As", 0.0, 0.89, 2.3], ["Al", -2.2, 0.91, 0.95], ["Al", 2.2, 0.91, 0.97], ["Sb", 2.17, -1.24, -0.65], ["Sb", -2.17, -1.24, -0.68], ["Al", 0.01, -1.23, -2.28], ["Sb", -2.09, 2.96, -0.67], ["Al", 0.02, 2.94, -2.25], ["Sb", 2.12, 2.97, -0.65], ["As", 0.0, 0.86, -3.62], ["Al", -0.01, -1.22, 3.65], ["As", 0.0, -3.29, 2.28], ["Al", -2.09, -3.33, 0.93], ["Al", 2.11, -3.33, 0.97], ["Al", -0.02, 3.04, 3.62], ["As", 0.0, -3.32, -3.61]]}}}, "notes": {"on all the methods": ["Charges from +3 to −1 were calculated, in a supercell of 48 atoms whose images lie 11.1 Å apart. There, at one mean-value k-point, away from Γ, VASP relaxed 103 defect structures with PBEsol, and then, with r²SCAN+rVV10, the best at each charge that the defect held. A relaxation stops, often at its first step in the second functional, once it is predicted to gain under 4 meV more in the first or 8 meV in the second (16 after its first step), and that gain is counted. One that runs out of steps may have up to 50 meV left. The size correction (after Kumagai and Oba) uses a static permittivity of 11.1 to 11.2 by axis. Of the structures in PBEsol, 72 began from random places, at charges of +1, 0 and −1. An earlier best structure at each such charge was also relaxed further in PBEsol, towards a tolerance of 0.2 meV. Where PBEsol left other forms near the best there, the lowest few were relaxed in r²SCAN+rVV10 too. Last, five in PBEsol began from the best structure of a nearby charge. That stage found no clearly lower state that is counted.", "Only its likeliest places and some random ones were calculated, so a lower one may have been missed.", "A guest that takes a host atom's site, and leaves that atom between the others, can count as this defect too, but the search often misses such forms. The values aren't compared with those of the two as separate defects, which may cost less.", "Only the nearest neighbours are listed, so longer bonds may be left out.", "Every value leaves out spin–orbit coupling, which in r²SCAN+rVV10 narrows the host's gap by 0.17 eV (17%).", "The host was relaxed with its symmetry kept. On a coarser k-mesh that both codes took, VASP's gap with the supercell's PAW files differs from our DFT code's in HSE06 by +0.025 eV (+1.9%), and in DD-RSH-CAM by +0.101 eV (+7.2%). The conduction-band bottom is set by our DFT code's gap, so depths below it from VASP's cells would change by as much against VASP's own.", "DD-RSH-CAM's share of exact exchange comes from the electronic permittivity in r²SCAN, and wasn't made self-consistent. Fitted to the screening in the random-phase approximation on r²SCAN's bands, its inverse range is 1.17 Å⁻¹.", "The search can still miss a lower structure. In 91 settled defects of a random sample, twelve further random starting structures at each charge that they held lowered the least energy at some Fermi level by over 0.1 eV in 11, in r²SCAN's first supercell. The median of those falls was 0.4 eV (17% of the gap), and the largest 1.9 eV. Counting unstable charges too, 27 of 424 states fell by over 0.1 eV. This record's search had one more round than was tested there, and how often that still misses a structure wasn't measured.", "To scale any error here, 0.1 eV is 7.5% of this crystal's gap in HSE06. The tests and other runs of ours that the methods' notes cite mostly used earlier builds of the programs."], "on r²SCAN+rVV10": ["Aligned by the mean electrostatic potential, HSE06's valence-band top lies 0.25 eV below r²SCAN+rVV10's, and its conduction-band bottom 0.06 eV above r²SCAN+rVV10's, whose gap is 1.02 eV with the supercell's settings. Unless it is said below, a deep level stays put while those edges move, so its depth changes by that edge's shift.", "With r²SCAN+rVV10, VASP also relaxed the states that are stable or nearly so in a larger supercell, of 96 atoms whose images lie 14.5 Å apart, and corrected them likewise. That changed their energies by +0.01 eV at +1, +0.04 eV at 0 and −0.12 eV at −1. In that cell they and the perfect crystal were last relaxed with four k-points in place of one, which by itself changed their energies by up to 0.03 eV. The results include those changes, while the structures are the first cell's. Any other charge takes the change of the nearest one that was repeated. Counting from the valence-band top, the first cell alone gave (+1/0) shallow, about 0.024 eV from the conduction-band bottom by a hydrogen-like model.", "The level (+1/0) is shallow: no deeper state of its electron was found by a search that began in PBEsol, and a hydrogen-like model with a calculated band mass of 0.22 free-electron masses binds it by roughly 0.024 eV. No negative state was found to be stable in the gap (though the crossing (+1/−1) lies only 0.04 eV inside the conduction band).", "At a charge of +1, it has 1 As at 2.47 Å, 3 Al at 2.56 to 2.59 Å and 2 Sb at 2.59 Å.", "At a charge of −1 it or the atoms near it can rearrange, but the best such structure that was found misses being stable by 0.11 eV where it comes nearest: it has 4 Al at 2.44 to 2.56 Å, 2 As at 2.65 to 2.73 Å and 1 Sb at 2.78 Å.", "These energies put the crystal 37 meV per atom above its competing phases of other formulas, so it is taken as level with them, which narrows the chemical potentials' range or fixes them. From its element at 0 K, whatever else that would form, it costs 0.11 eV less.", "Where Cu has a partly filled d or f shell, its levels are less sure, since r²SCAN misplaces such a shell.", "The chemical potentials rest on energies at 0 K in r²SCAN+rVV10, by our DFT code, of the elements, the host and any competing phases, each relaxed within its symmetry and searched for lower magnetic states in small cells. Those phases were picked from lists of known and predicted crystals by earlier calculations and learned potentials' estimates, so one may have been missed. Unmeasured cells that seem to be only the host with a little of the guest weren't counted."], "on HSE06": ["Our DFT code then relaxed the perfect cell and three of the defect's structures in HSE06, on the same lattice but without dispersion forces. The perfect cell's atoms moved by up to 0.01 Å, which gained 0.01 eV, and the defect's structures were given the same moves beforehand. The valence-band top and the gap of 1.34 eV are HSE06's by our DFT code for the crystal's own cell, whose atoms were relaxed likewise, but on a k-mesh and with its symmetry kept. That widened the gap by 0.01 eV.", "At each structure's end our DFT code searched for a lower electronic state, with the net spin free. The atoms were held in that search, so it can miss a state that is lower only once they have moved. For the states that count it found none more than 0.03 eV lower.", "With r²SCAN+rVV10, VASP also relaxed the states that are stable or nearly so in a larger supercell, of 96 atoms whose images lie 14.5 Å apart, and corrected them likewise. That changed their energies by +0.01 eV at +1, +0.04 eV at 0 and −0.12 eV at −1. In that cell they and the perfect crystal were last relaxed with four k-points in place of one, which by itself changed their energies by up to 0.03 eV. HSE06 wasn't run in that cell, and its energies at those charges are given the same changes. Any other charge takes the change of the nearest one that was repeated.", "As the Fermi level rises through the gap, the defect's charge goes from +1 to 0. (+1/0) is shallow: no deeper state of its electron was found, and a hydrogen-like model with a calculated band mass of 0.22 free-electron masses binds it by roughly 0.024 eV. No negative state was found to be stable in the gap (though the crossing (+1/−1) lies only 0.11 eV inside the conduction band).", "Counting from the valence-band top, the study from r²SCAN+rVV10's energies, in HSE06's gap of 1.33 eV on r²SCAN's structure, has (+1/0) shallow, about 0.024 eV from the conduction-band bottom by a hydrogen-like model.", "At a charge of +1, it has 1 As at 2.47 Å, 3 Al at 2.56 to 2.60 Å and 2 Sb at 2.59 Å.", "At a charge of −1 it can rearrange, but the best such structure that was found misses being stable by 0.25 eV where it comes nearest: it has 4 Al at 2.44 to 2.58 Å, 2 As at 2.66 to 2.74 Å and 1 Sb at 2.79 Å.", "The defect's own relaxation in HSE06 gained 0.01 eV at +1, 0.01 eV at 0 and 0.01 eV at −1.", "Where Cu has a partly filled d or f shell, its levels are less sure, since its starting structures and spins come from semilocal functionals, and a hybrid too can misplace such a shell.", "A shallow level's depth isn't the hybrid's own, since the model takes the mass and permittivity that the study in r²SCAN used."], "on DD-RSH-CAM": ["Our DFT code then relaxed the perfect cell and four of the defect's structures in DD-RSH-CAM, on the same lattice but without dispersion forces. The perfect cell's atoms moved by up to 0.01 Å, which gained 0.00 eV, and the defect's structures were given the same moves beforehand. The valence-band top and the gap of 1.42 eV are DD-RSH-CAM's by our DFT code for the crystal's own cell, whose atoms were relaxed likewise, but on a k-mesh and with its symmetry kept. That widened the gap by 0.01 eV. DD-RSH-CAM's share of exact exchange falls from 100% at short range to 11% at long range, which is the inverse of the crystal's electronic permittivity, and is half way between at 0.4 Å.", "A carrier is widely spread in the hybrid. Such an electron's level is less sure, and for interstitial 3d metals in Si has come out too shallow.", "At each structure's end our DFT code searched for a lower electronic state, with the net spin free. The atoms were held in that search, so it can miss a state that is lower only once they have moved. For the states that count it found none more than 0.03 eV lower.", "At a charge of −1 the defect was also relaxed from the structure and spin that it has in HSE06, which gave no clearly lower state that it holds tightly.", "With r²SCAN+rVV10, VASP also relaxed the states that are stable or nearly so in a larger supercell, of 96 atoms whose images lie 14.5 Å apart, and corrected them likewise. That changed their energies by +0.01 eV at +1, +0.04 eV at 0 and −0.12 eV at −1. In that cell they and the perfect crystal were last relaxed with four k-points in place of one, which by itself changed their energies by up to 0.03 eV. DD-RSH-CAM wasn't run in that cell, and its energies at those charges are given the same changes. Any other charge takes the change of the nearest one that was repeated.", "As the Fermi level rises through the gap, the defect's charge goes from +1 to 0. (+1/0) lies 1.34 eV above the valence-band top and 0.09 eV below the conduction-band bottom. No negative state was found to be stable in the gap (though the crossing (0/−1) lies only 0.28 eV inside the conduction band).", "Counting from the valence-band top, the study from r²SCAN+rVV10's energies, in HSE06's gap of 1.3 eV, has (+1/0) shallow, about 0.024 eV from the conduction-band bottom by a hydrogen-like model.", "At a charge of +1, it has 1 As at 2.48 Å, 3 Al at 2.57 to 2.61 Å and 2 Sb at 2.60 Å. At a charge of 0, with one unpaired electron, it has 4 Al at 2.58 to 3.11 Å, 1 As at 2.61 Å and 2 Sb at 2.75 Å.", "At a charge of −1 it can rearrange, but the best such structure that was found misses being stable by 0.28 eV where it comes nearest: it has 4 Al at 2.49 to 2.71 Å, 2 As at 2.71 to 2.74 Å and 1 Sb at 2.83 Å.", "The defect's own relaxation in DD-RSH-CAM gained 0.02 eV at +1, 0.03 eV at 0 and 0.05 eV at −1. At a charge of 0 a carrier has a wide orbital, which in so small a cell gains up to 0.18 eV too much by exchange with itself, so it may be bound that much less.", "Where Cu has a partly filled d or f shell, its levels are less sure, since its starting structures and spins come from semilocal functionals, and a hybrid too can misplace such a shell."]}, "run_times": ["HSE06 single point, with a search for lower states, in our DFT code (48 atoms): 197 s on 8 vCPUs (Intel Xeon).", "HSE06 relaxation, with a search for lower states, in our DFT code, 4 runs (48 to 49 atoms): 181 to 890 s each on 8 vCPUs (AMD EPYC, Intel Xeon).", "HSE06 band edges of the host in our DFT code, 2 runs (4 atoms): 6 s each on 16 vCPUs (AMD EPYC).", "HSE06 relaxation of the host's own cell in our DFT code (4 atoms): 9 s on 8 vCPUs (AMD EPYC).", "DD-RSH-CAM single point, with a search for lower states, in our DFT code (48 atoms): 254 s on 8 vCPUs (Intel Xeon).", "DD-RSH-CAM relaxation, with a search for lower states, in our DFT code, 5 runs (48 to 49 atoms): 280 to 752 s each on 8 vCPUs (AMD EPYC, Intel Xeon).", "DD-RSH-CAM band edges of the host in our DFT code, 2 runs (4 atoms): 7 s each on 16 vCPUs (AMD EPYC).", "DD-RSH-CAM relaxation of the host's own cell in our DFT code (4 atoms): 16 s on 8 vCPUs (Intel Xeon).", "HSE06 single point of a reference in our DFT code (1 atoms): 14 s on 8 vCPUs (AMD EPYC).", "r²SCAN+rVV10 single point, with a search for lower states, in our DFT code, 2 runs (48 to 49 atoms): 43 to 71 s each on 8 vCPUs (AMD EPYC).", "r²SCAN+rVV10 single point of a reference in our DFT code (1 atoms): 3 s on 8 vCPUs (AMD EPYC)."]}